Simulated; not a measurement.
{"formula": "Ag3AsO4", "space_group": "P-43n", "property": "surface energy and work function", "of": {"face": "(1 1 0)", "termination": "half a plane of Ag, with O at 0.78 Å beneath it as cut"}, "method": {"name": "r²SCAN on a slab", "program": "dft"}, "notes": ["The cut leaves half of one plane on each side, and a face that ends in a whole plane can have very different values.", "The cut breaks 15.0 Ag–O (2.37 Å) and 7.5 Ag–Ag (3.07 Å) bonds per nm², for the two new faces together.", "The slab is bare and stoichiometric. A learned potential (PET-OMat) chose its cut and starting positions, from which r²SCAN relaxed it.", "The remaining notes are on the crystal's structure and ground state.", "A real form can lie above another if it is made at high pressure or temperature. DFT can also misrank two forms, as r²SCAN puts rutile above anatase, and hcp Co above bcc.", "r²SCAN puts Cu's and Ag's filled d levels too high, so such a compound's gap is typically 0.8 to 1.5 eV too narrow, and can close."], "caution": "Some of these results are doubtful; see the notes after them.", "structure": {"cell": {"a": 6.139}, "sites": [["Ag", "6c", 0.25, 0.5, 0], ["As", "2a", 0, 0, 0], ["O", "8e", 0.1601, 0.1601, 0.1601]], "relaxed_in": "r²SCAN", "starting_structure": "a calculated one from the Materials Project", "slab": {"atoms": 48, "thickness_A": 13.0, "surface_cell": {"a": 6.14, "b": 8.68, "gamma": 90.0}}}, "values": {"surface_energy_J_per_m2": null, "work_function_eV": null}, "ground_state": {"method": "r²SCAN", "program": "dft", "energy_above_hull_meV_per_atom": 9, "magnetic_order": "none"}, "notes_on_the_results": {"notes": ["More than 3.5 Å below the face, neighbouring atoms move 0.5 Å against each other as the slab relaxes, so it may no longer be a piece of this crystal. So its figures are unreliable, and none is given as a value.", "The remaining notes are on the crystal's structure and ground state.", "The crystal lies 9 meV per atom above another structure of this formula, one built by analogy with a form of Ag₃VO₄, in space group C2/c."], "on_the_method": {"known_error": "None applies, since it gives no value."}}, "run_times": {"this_property": ["The learned potential PET-OMat, first guess at the structure, which DFT may not use (16 atoms): 10 s on 4 vCPUs (AMD EPYC).", "The learned potential PET-OMat, screening and relaxations of candidate slabs, 3 runs (at most 112 atoms): from 2.4 min (1 face) to 6.8 min (8 faces) on 16 vCPUs (Intel Xeon), summing to 12 min.", "r²SCAN relaxation in a fixed cell, 3 runs (cell with vacuum): from 17 min (80 atoms, 20 k-points, 5 steps) to 38 min (48 atoms, 30 k-points, 9 steps) on 16 vCPUs (AMD EPYC), summing to 75 min.", "r²SCAN single point, 6 runs: from 35 s (32 atoms, 539 k-points) to 7.3 min (80 atoms, 42 k-points, cell with vacuum) on 16 vCPUs (AMD EPYC), summing to 18 min.", "r²SCAN single point with band energies, 2 runs (cell with vacuum): 5.1 min (64 atoms, 49 k-points, bands at 11 k-points) and 13 min (80 atoms, 42 k-points, bands at 14 k-points) on 16 vCPUs (AMD EPYC).", "Together these used 33 vCPU-hours.", "These runs were for 3 cuts of its faces together."]}}